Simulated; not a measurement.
{"series": "The Pt vacancy on Pt2Si (space group I4/mmm)", "what_changes": "the face", "about": "These values are gathered from the members' own records, and the series may have further members that aren't given here. A pair of members is compared in the methods that have both. The methods disagree on it if two put it in opposite orders, each by more than any stated margin, and it's otherwise too close to tell if one is within that margin. Signs are counted likewise. A percentage is null where the mean size is within the margin. Agreement between methods doesn't show that they're right.", "quantities": [{"quantity": "its migration barrier in the easiest direction, in eV", "methods_and_checks": ["Plane-wave DFT, on the structures of each member's meta-GGA, which began from a learned potential's search. PBEsol and RPBE are single points. A migration barrier is the highest saddle of the lowest route found on which the defect advances without end, over the lowest form that has the same atoms, which needn't lie on that route. The faces are bare and relaxed, and are ideal cuts unless a note says otherwise. A plane's energy here is the mean of an ideal cut's two sides, so a single face of another plane can be lower. This method missed its lab check. The main method differed from 11 measured barriers of a metal's own adatom, on faces of Al, Cu, Ir, Rh and W, by 22% on average (9 too high), and gave no value for 1 more. Our limit for passing is 20%. Vacancies, formation energies and compounds' faces are unchecked."], "members": [{"member": "(101)", "note": "Its cell has 72 sites. In r²SCAN the Pt vacancy on (101) forms for under 0.15 eV, so in equilibrium this face wouldn't stay as it was cut.", "r²SCAN": 1.09, "PBEsol": 1.07, "RPBE": 0.98}, {"member": "(110)", "note": "Its cell has 150 sites. From r²SCAN with 80 sites to r²SCAN with the 150 that are used, its barrier across [-110] goes from 1.63 to 1.21 eV. That may come from the cell, or from a form or route that one search missed.", "r²SCAN": 0.93, "PBEsol": 1.01, "RPBE": 0.78}], "agreement": {"margin": 0.05, "all methods": {"on_each_member's_sign": {"agree": 2, "disagree": 0}, "on_each_pair's_order": {"agree": 1, "disagree": 0}}, "PBEsol against r²SCAN": {"on_each_member's_sign": {"agree": 2, "disagree": 0}, "on_each_pair's_order": {"agree": 1, "disagree": 0}, "mean_difference": 0.03, "mean_absolute_difference_as_percent_of_the_mean_size": 5.0, "mean_absolute_difference_in_changes_between_members_as_percent_of_their_mean_size": 62.5}, "RPBE against r²SCAN": {"on_each_member's_sign": {"agree": 2, "disagree": 0}, "on_each_pair's_order": {"agree": 1, "disagree": 0}, "mean_difference": -0.13, "mean_absolute_difference_as_percent_of_the_mean_size": 12.9, "mean_absolute_difference_in_changes_between_members_as_percent_of_their_mean_size": 25.0}}}]}